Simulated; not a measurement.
{"formula": "Sr5CaBi4", "space_group": "C2/m", "property": "orbital make-up of the electronic states", "method": {"name": "r²SCAN+rVV10, with Löwdin's projections of the states", "program": "our DFT code", "known_error": "In our tests on 61 crystals, our DFT code and VASP agreed within 0.05 eV on a centre and 1 point on a share nine times in ten, but another choice of orbitals often changes a share by 10 to 60% of itself, and typically moves a centre by 0.1 eV, or by 0.3 for an early metal's d and 0.7 for a metal's p."}, "notes": ["Our DFT code projects the states on free atoms' orbitals, made orthogonal by Löwdin's method, and our own script averages over energy, so counts and shares are approximate.", "A shell's centre is the mean energy of the middle 80% of its filled states, over all its element's atoms, and its marks are the means around their 10% and 90% points. Its count includes its share of the bonds, so a formally empty shell has one too.", "Energies are from the Fermi level, and states are counted down to −17 eV. A shell may have gaps between its marks, so its centre is a mean and needn't be a level. Weight in a distant band can pull a mark far out, and the centre too.", "Densities of states are of both spins, and are converged to about 5%, except beside narrow peaks and in dips. Those at the Fermi level are averaged over about 0.1 eV, so beside a steep edge they take in its tail.", "The rest of the states lies in shells that aren't named, such as most elements' outer s, or in no orbital, as between the atoms. Most metals' empty p shells aren't projected on, so their neighbours' counts and shares take in part of that weight.", "The empty d shells of Sr and Ca are projected on for the shares, and not for the counts.", "The d shells of Sr and Ca are wide enough to take in part of the neighbours' states, so their weight at the Fermi level can be too high.", "These states are calculated without spin–orbit coupling, which would split Bi 6p.", "The remaining notes are on the crystal's structure and ground state.", "The ground state's two gaps alone don't show whether spin–orbit coupling has inverted the bands."], "caution": "The crystal's structure or ground state is in some doubt; see the notes after the results.", "structure": {"cell": {"a": 17.877, "b": 5.36, "c": 8.289, "beta": 91.76}, "sites": [["Sr", "2a", 0, 0, 0], ["Sr", "4i", 0.3382, 0, 0.9928], ["Sr", "4i", 0.3425, 0, 0.516], ["Ca", "2c", 0, 0, 0.5], ["Bi", "4i", 0.1885, 0, 0.2481], ["Bi", "4i", 0.4813, 0, 0.2562]], "relaxed_in": "r²SCAN+rVV10", "starting_structure": "a calculated one from the Alexandria database"}, "values": {"filled_shells": {"Bi 6s": {"electrons_per_atom": 1.8, "centre_eV": -10.71, "lower_mark_eV": -10.9, "upper_mark_eV": -10.1}, "Bi 6p": {"electrons_per_atom": 4.9, "centre_eV": -2.17, "lower_mark_eV": -3.2, "upper_mark_eV": -1.2}}, "states_at_the_fermi_level_per_eV_per_atom": 0.02, "mean_states_per_eV_per_atom_in_ranges_from_the_fermi_level": {"−1.5 to 0 eV": 0.29, "−0.3 to 0 eV": 0.052, "0 to 0.3 eV": 0.05, "0 to 1.5 eV": 0.63}, "shares_at_the_fermi_level_percent": {"Bi 6p": 63, "Sr 4d": 20, "Bi 6s": 3, "Ca 3d": 2, "the rest": 12}, "states_at_the_fermi_level_per_eV_per_atom_of_its_element": {"Sr 4d": 0.008, "Ca 3d": 0.005, "Bi 6s": 0.001, "Bi 6p": 0.031}}, "ground_state": {"method": "r²SCAN+rVV10", "program": "our DFT code", "energy_above_hull_meV_per_atom": 89, "magnetic_order": "none"}, "notes_on_the_results": {"notes": ["Within 1.5 eV of the Fermi level the density of states, per eV and atom and averaged over about 0.1 eV, is highest (1.43) at the upper end of that range. Within 1.5 eV of the Fermi level it is lowest (0.015) at +0.05 eV.", "The remaining notes are on the crystal's structure and ground state.", "The ground state's bands, in r²SCAN+rVV10, touch or overlap only slightly, and that functional can close a real gap."]}, "run_times": {"this_property": ["Our DFT code, r²SCAN+rVV10 single point with density of states, 2 runs (10 atoms, 245 k-points, 1,352-point k-mesh for the density of states): 88 s each on 16 vCPUs (AMD EPYC).", "Of these, the runs added for the analysis of the shells (methods run: r²SCAN+rVV10) used 23 vCPU-minutes.", "Of these, the runs added for the analysis of the Fermi level (methods run: r²SCAN+rVV10) used 23 vCPU-minutes.", "A calculation may also rest on runs that weren't added for it."]}}